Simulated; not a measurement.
{"formula": "K3Ac3NpO8", "space_group": "R-3m", "property": "relaxed structure and formation energy", "method": {"name": "r²SCAN", "program": "dft", "known_error": "On compounds of Pa to Cm in our tests, with or without rVV10, it missed over 50 measured formation enthalpies by 0.07 to 0.08 eV per atom and 147 volumes by 2.2% on average."}, "notes": ["A learned potential took the relaxation's first steps, and DFT finished it. No distortion of lower symmetry was looked for, except any that an order of spins or orbitals brings, so the crystal may be unstable against one.", "The values with spin–orbit coupling rest on a further run, with no atom moved and the spins started along c. All the others leave it out. With Pa to Cm we haven't tested the coupling's effect on the formation energy against measurement, and it can differ much between functionals and between programs.", "The hull is built from a list of measured and predicted phases of these elements, in the same method. Most of those were relaxed by a learned potential and then loosely by DFT, which in a few left the potential's cell as it was.", "In our tests the cohesive energies of Th to Cm missed by up to 1 eV per atom.", "A label such as O1 counts that element's sites, in the structure's order.", "The formation energy is relative to bcc K, fcc Ac, α-Np and O₂ molecules.", "Our list of phases has no other structure of this formula, so none was compared.", "A partly filled 5f shell has several states in r²SCAN, and a calculation can end in one that is up to 0.1 eV per atom above the lowest, with another gap and another ranking of the magnetic orders.", "The moments on neptunium are the spins alone, without the orbital moment, which opposes the spin and is usually as large or larger. The real moments on neptunium, and their order, may be quite different, or they may vanish.", "Actinium and neptunium have no stable isotopes, so this crystal is radioactive.", "With spin–orbit coupling a gap in r²SCAN is usually too narrow, so it needn't be nearer the real one than the gap without.", "r²SCAN can choose the wrong magnetic order, or give one to a crystal that really has none."], "caution": "Some of these results are doubtful; see the notes after them.", "values": {"formation_energy_eV_per_atom": -2.924, "energy_above_hull_meV_per_atom": 69, "cohesive_energy_eV_per_atom": 5.61, "band_gap_eV": 1.3, "gap_is_direct": true, "least_direct_gap_eV": 1.3, "density_g_per_cm3": 6.22, "volume_Å3_per_atom": 20.69, "magnetic_order": "ferromagnetic", "kind_of_order_is_decided_in_this_method": false, "net_moment_μB_per_formula_unit": 3.0, "formation_energy_with_spin_orbit_eV_per_atom": -2.924, "band_gap_with_spin_orbit_eV": 1.13, "dimensions_of_bonding": 3, "is_polar": false, "nearest_neighbours_Å": {"Np–O": 2.27, "Ac–O": 2.51, "K–O": 2.89}, "neighbours": {"K": "6 O (4 at 2.89 and 2 at 2.90 Å) [KO₆ octahedron, angles 73 to 107°]", "Ac": "6 O (2 at 2.51 and 4 at 2.56 Å) [AcO₆ octahedron, angles 72 to 108°]", "Np": "6 O at 2.27 Å [NpO₆ octahedron, angles 82 to 98°]", "O1": "3 Ac at 2.51 Å and 3 K at 2.90 Å", "O2": "1 Np at 2.27 Å, 2 Ac at 2.56 Å and 2 K at 2.89 Å"}, "shortest_distances_of_other_pairs_Å": {"K–K": 3.78, "Ac–Ac": 3.78, "Ac–Np": 3.78, "K–Ac": 3.82, "K–Np": 3.82}, "lowest_mixture_of_other_formulas": [{"formula": "K2NpO3", "space_group": "C2/c", "share_of_atoms": 0.4, "formation_energy_eV_per_atom": -2.633, "structure_is_by_analogy": true}, {"formula": "Ac2O3", "space_group": "P-3m1", "share_of_atoms": 0.333, "formation_energy_eV_per_atom": -3.6, "structure_is_from": "the Materials Project"}, {"formula": "KAcO2", "space_group": "R-3m", "share_of_atoms": 0.267, "formation_energy_eV_per_atom": -2.775, "structure_is_by_analogy": true}], "energy_above_that_mixture_meV_per_atom": 69}, "structure": {"cell": {"a": 7.569, "c": 18.77}, "sites": [["K", "9d", 0.5, 0, 0.5], ["Ac", "9e", 0.5, 0, 0], ["Np", "3a", 0, 0, 0], ["O", "6c", 0, 0, 0.2679], ["O", "18h", 0.1508, 0.8492, 0.06]], "relaxed_in": "r²SCAN", "before_relaxation": {"source": "a calculated one from the Alexandria database", "space_group": "R-3m", "cell": {"a": 7.586, "c": 19.045}, "sites": [["K", "9d", 0.5, 0, 0.5], ["Ac", "9e", 0.5, 0, 0], ["Np", "3a", 0, 0, 0], ["O", "6c", 0, 0, 0.2688], ["O", "18h", 0.1506, 0.8494, 0.059]]}}, "notes_on_the_results": {"notes": ["Through its 6 O, Ac shares edges with 4 Ac and 2 Np. Through its 6 O, Np shares edges with 6 Ac. That count leaves out K.", "The magnetic order is undecided, since the lowest states are too close to rank with confidence. The spins lie 7.6 Å or more apart and hardly couple, so they would be paramagnetic at all but the lowest temperatures.", "The gap depends on the order: in r²SCAN and on the same k-points, another state, with opposed spins and no net moment, has a gap that is 0.11 eV wider.", "The band gap is direct, at the zone-boundary point k = (0.5, 0, 0.5). Both edges of the gap belong to the majority spin. The valence bands are as high at a point near k = (0.22, 0.17, 0.06), to within 0.01 eV. r²SCAN puts the filled 5f levels of neptunium too high and the empty ones too low, so the real gap may be much wider than r²SCAN's, as it was by 1.5 to 2 eV in our tests of three dioxides. Here k is in the reciprocal axes of the conventional cell."]}, "run_times": {"relaxation_and_ground_state": ["The learned potential PET-OMat, first guess at the structure, which DFT may not use (15 atoms): 7 s on 4 vCPUs (AMD EPYC).", "r²SCAN single point, 7 runs: from 17 s (15 atoms, 3×3×3 k-mesh, light settings) to 1.9 min (15 atoms, 5×5×5 k-mesh, spin-polarised) on 4 vCPUs (Intel Xeon), summing to 6.8 min.", "r²SCAN single point, 3 runs (30 atoms, spin-polarised): from 26 s (16 k-points, light settings) to 50 s (64 k-points) on 16 vCPUs (Intel Xeon), summing to 2.1 min.", "r²SCAN relaxation (15 atoms, 3×3×3 k-mesh, spin-polarised, 7 steps): 38 s on 16 vCPUs (AMD EPYC).", "r²SCAN single point with band energies, 2 runs (15 atoms, 128 k-points, spin-polarised): 21 s (bands at 13 k-points) and 32 s (bands at 33 k-points) on 16 vCPUs (Intel Xeon).", "r²SCAN single point with band energies (15 atoms, 3×3×3 k-mesh, bands at 13 k-points, spin-polarised): 58 s on 4 vCPUs (Intel Xeon).", "r²SCAN+SOC single point with band energies, 2 runs (15 atoms, 3×3×3 k-mesh): 40 s (bands at 13 k-points) and 9.6 min (with a search for the band edges over many further k-points) on 16 vCPUs.", "Together these used 4.2 vCPU-hours."]}}